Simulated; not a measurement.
{"formula": "BaBe2Si2O7", "space_group": "Pmn2_1", "property": "point defect", "of": {"defect": "Al on Be's site"}, "method": {"name": "DD-RSH-CAM supercell at one k-point, with the atoms held where r²SCAN left them after a search in PBEsol, and corrected for its size", "program": "VASP 6.6.1, with our DFT code for the band gap and the permittivities, and pydefect 0.10.1 for the correction", "known_error": "Seventeen donors' levels were 0.19 eV from measured ones on average, but the six deeper than 0.1 eV were 0.4 off and the worst 1.7."}, "notes": ["Charges from +1 to −3 were calculated, in a supercell of 96 atoms whose images lie 9.8 Å apart. There, at one mean-value k-point, away from Γ, VASP relaxed 21 defect structures with PBEsol, and then, with r²SCAN, the best at each charge that the defect held. A relaxation stops, often at its first step in the second functional, once it is predicted to gain under 4 meV more in the first or 8 meV in the second, and that gain is counted. One that runs out of steps may have up to 50 meV left. The size correction (after Kumagai and Oba) uses a static permittivity of 8.7 to 9.5 by axis.", "This Al has its usual valence at a charge of +1, so at −3 the last electrons may be trapped on the host's atoms beside it. Only the nearest neighbours are listed, so longer bonds may be left out.", "The remaining notes are on the crystal's structure and ground state.", "The gap in r²SCAN is typically 20 to 30% too narrow, by our tests."], "caution": "Some of these results are doubtful; see the notes after them.", "structure": {"cell": {"a": 11.648, "b": 4.918, "c": 4.675}, "sites": [["Ba", "2a", 0, 0.2027, 0], ["Be", "4b", 0.2491, 0.8308, 0.007], ["Si", "4b", 0.1285, 0.675, 0.5209], ["O", "2a", 0, 0.7751, 0.4093], ["O", "4b", 0.133, 0.7302, 0.8603], ["O", "4b", 0.1394, 0.3553, 0.4522], ["O", "4b", 0.2231, 0.8663, 0.3579]], "relaxed_in": "r²SCAN", "starting_structure": "a measured one from the Crystallography Open Database"}, "values": {"host_band_gap_eV": 9.87, "stable_charges": [1, -1, -3], "transition_levels": [{"charges": "+1/-1", "above_valence_band_eV": 7.96, "below_conduction_band_eV": 1.91}, {"charges": "-1/-3", "above_valence_band_eV": 9.16, "below_conduction_band_eV": 0.71}]}, "ground_state": {"method": "r²SCAN", "program": "our DFT code", "energy_above_hull_meV_per_atom": 0, "magnetic_order": "none"}, "notes_on_the_results": {"notes": ["VASP then ran DD-RSH-CAM on five of the defect's structures and on the perfect cell, with the atoms held. Those are the states that were stable in r²SCAN or might become so, and the hybrid hasn't tested any other charge. The valence-band top is the perfect cell's highest level, moved by r²SCAN's step from its k-point to the true top, and the gap of 9.9 eV is DD-RSH-CAM's by our DFT code. DD-RSH-CAM's share of exact exchange falls from 100% at short range to 34% at long range, which is the inverse of the crystal's electronic permittivity, and is half way between at 0.3 Å.", "As the Fermi level rises through the gap, the defect's charge goes from +1 to −1, then −3. (+1/−1) lies 7.96 eV above the valence-band top and 1.91 eV below the conduction-band bottom. It takes more than one electron at once (negative U), and there the charge 0 lies 0.51 eV higher. (−1/−3) lies 9.16 eV above the valence-band top and 0.71 eV below the conduction-band bottom. It takes more than one electron at once (negative U), and there the charge −2 lies 0.37 eV higher.", "Counting from the valence-band top, the study from r²SCAN's energies, in HSE06's gap of 7.6 eV, has (+1/−1) at 6.28 eV; (−1/−3) at 7.44 eV. That puts (+1/−1) 1.36 eV and (−1/−3) 0.20 eV below HSE06's conduction-band bottom.", "At a charge of +1, it has 4 O at 1.73 to 1.77 Å, where Be had 4 O at 1.59 to 1.68 Å. At a charge of −1, it has 4 O at 1.76 to 1.92 Å, where Be had 4 O at 1.59 to 1.68 Å, and lies 0.3 Å off the site, and one O atom has moved 1.3 Å off its site. At a charge of −3, it has 4 O at 1.83 to 2.00 Å, where Be had 4 O at 1.59 to 1.68 Å, and lies 0.4 Å off the site, and one O atom has moved 1.4 Å off its site.", "At a charge of −1, DD-RSH-CAM leaves a force of 1.2 eV/Å, net of any in the perfect cell, on an atom, so that state might gain up to some tenths of an eV by relaxing.", "In the study in r²SCAN, the last electron at a charge of −3 is bound hardly more deeply, if at all, than one that traps itself in the perfect crystal, which gains 0.62 eV with its self-interaction avoided. So it may belong or pass to the host, and that charge may not be stable. In our tests on nine oxides of Zn, Cd or main-group metals, DD-RSH-CAM's gap was always wider than the measured one, by 0.7 eV on average. So this gap may be too wide, and levels may lie nearer one edge or both than is given."]}, "run_times": {"this_property": ["Our DFT code, r²SCAN DFPT permittivity and Born charges with their ground state (24 atoms, 32 k-points, further k-points of its own for the field's response): 24 s on 4 vCPUs (AMD EPYC).", "Our DFT code, RPA@r²SCAN dielectric matrix at one q-point with its ground state (24 atoms, 4 k-points, 1,117 empty bands, 150 eV screening cutoff): 32 s on 16 vCPUs (AMD EPYC).", "Our DFT code, DD-RSH-CAM single point (24 atoms, 18 k-points): 23 s on 16 vCPUs (AMD EPYC 9R45).", "Our DFT code, DD-RSH-CAM's screened stand-in single point with band energies (24 atoms, 18 k-points, bands at 2 k-points): 76 s on 16 vCPUs (Intel Xeon).", "Our DFT code, r²SCAN single point (24 atoms, 32 k-points): 13 s on 4 vCPUs (AMD EPYC).", "Our DFT code, HSE06 single point with band energies (24 atoms, 18 k-points, bands at 2 k-points): 61 s on 16 vCPUs (AMD EPYC).", "Our DFT code, r²SCAN single point with band energies (24 atoms, 72 k-points, bands at 4 k-points): 24 s on 4 vCPUs (AMD EPYC).", "Our DFT code, r²SCAN DFPT Γ-point phonons, permittivity and Born charges with their ground state (24 atoms, 32 k-points, further k-points of its own for the field's response): 42 s on 16 vCPUs (AMD EPYC).", "pydefect, finite-size charge corrections, 27 runs: 2 to 3 s each on 4 vCPUs, summing to 65 s.", "Its runs, timed or not, include those on the perfect crystal, and the semilocal search for the defect's structures."]}}